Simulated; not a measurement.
{"formula": "CePO4", "space_group": "P2_1/c", "property": "relaxed structure and ground state", "method": {"name": "LDA", "program": "dft", "in_general": "The crystal is relaxed with density functional theory in a plane-wave PAW code, using LDA, the local density approximation, with spin. DFT starts from a learned potential's guess (PET-MAD or PET-OMat) where that lies near the starting structure, and from the starting structure too where the guess goes far. A few collinear magnetic orders are tried wherever a moment survives, and the relaxation keeps the starting symmetry unless such an order lowers it. All this is at 0 K, for perfectly ordered crystals, without zero-point energy, spin–orbit coupling, a Hubbard U or long-range dispersion forces.", "caveats": ["The ground state's runs didn't search the filling of the open d or f shell, so a state of lower energy, perhaps with a gap, may have been missed.", "Its PAW files were made for PBE, and in tests two programs' LDA formation energies typically differed by 0.01 eV per atom, and by 0.02 in oxides."]}, "notes": ["Ce's 4f electrons are in the valence. Functionals often place such levels poorly, and we haven't tested LDA on them."], "values": {"volume_Å3_per_atom": 11.93, "density_g_per_cm3": 5.45, "formation_energy_eV_per_atom": -3.227, "band_gap_eV": 0.0, "magnetic_order": "ferromagnetic", "net_spin_moment_μB_per_formula_unit": 1.0, "largest_atomic_spin_moment_μB": 0.92}, "structure": {"cell": {"a": 6.367, "b": 6.916, "c": 8.1, "beta": 126.61}, "sites": [["Ce", "4e", 0.1754, 0.1588, 0.2802], ["P", "4e", 0.3115, 0.6645, 0.196], ["O", "4e", 0.1164, 0.6651, 0.6187], ["O", "4e", 0.1958, 0.5044, 0.2509], ["O", "4e", 0.3325, 0.6091, 0.0225], ["O", "4e", 0.408, 0.2153, 0.1244]], "relaxed_in": "LDA", "starting_structure": "a measured one from the Crystallography Open Database", "before_relaxation": {"space_group": "P2_1/c", "cell": {"a": 6.465, "b": 7.016, "c": 8.215, "beta": 126.52}, "sites": [["Ce", "4e", 0.1817, 0.1591, 0.2818], ["P", "4e", 0.3077, 0.6635, 0.1953], ["O", "4e", 0.1171, 0.668, 0.6189], ["O", "4e", 0.195, 0.5055, 0.2492], ["O", "4e", 0.3297, 0.6054, 0.0255], ["O", "4e", 0.416, 0.2164, 0.1268]]}}, "measured": ["Measured at an unlisted temperature: a = 6.465 Å, b = 7.016 Å, c = 8.215 Å and β = 126.52° (Ni et al., American Mineralogist 80, 21, 1995; COD 9001648). The relaxed volume is 4.4% smaller. In the measured cell, the relaxed fractional coordinates put every atom within 0.05 Å of its measured place."], "notes_on_the_results": {"notes": ["Relaxed CePO₄: space group P2_1/c, 24 atoms in the primitive cell, 11.93 Å³ per atom, 5.45 g/cm³", "Neighbours: Ce has 9 O at 2.41 to 2.72 Å [1 more O at 3.10 Å]. P has 4 O (2 at 1.53, 1 at 1.54 and 1 at 1.55 Å). O1 has 1 P at 1.55 Å and 3 Ce (1 at 2.51, 1 at 2.59 and 1 at 2.72 Å). O2 has 1 P at 1.53 Å and 2 Ce at 2.41 and 2.47 Å. O3 has 1 P at 1.54 Å and 2 Ce at 2.44 and 2.55 Å. O4 has 1 P at 1.53 Å and 2 Ce at 2.41 and 2.48 Å. The shortest Ce–Ce distance is 3.99 Å.", "Formation energy: −3.227 eV per atom, from fcc Ce (space group Fm-3m), black P (space group Cmce; measured enthalpies usually start from red P or else from white P, which lies higher) and O₂ molecules.", "Magnetism: ferromagnetic, with a net moment of 1.00 μB per formula unit (μ₀M = 0.163 T). The moments within atomic spheres, whose radii are about 0.4 of each atom's shortest bond and so grow with it, are Ce 0.92 μB.", "This is the lowest state found from 14 collinear starts. On the structure relaxed from parallel spins, rougher runs with fewer k-points give the states these energies in meV per Ce, by the share of Ce–Ce pairs that are opposed: parallel, 0; none at 3.99 Å, all at 4.13 Å, none at 4.24 Å, none at 4.28 Å and all at 5.27 Å, +6.9; none at 3.99 Å, half at 4.13 Å, half at 4.24 Å, half at 4.28 Å and half at 5.27 Å, +9.3; half at 3.99 Å, none at 4.13 Å, half at 4.24 Å, none at 4.28 Å and half at 5.27 Å, +14.4; all at 3.99 Å, none at 4.13 Å, none at 4.24 Å, all at 4.28 Å and all at 5.27 Å, +28. With the full k-points, and relaxed only where that promised a gain, the best other state lies 6.9 meV per Ce higher. The list leaves out further states, from +14.8 up.", "Band gap (LDA): none, or under 0.05 eV, as the valence and conduction bands touch or nearly do. The density of states at the Fermi level, averaged over about 0.1 eV, is 2.00 per eV per atom. Its spin polarisation is 100%, in favour of the majority spin. It is a half-metal: the minority spin has a gap of 4.42 eV, with the Fermi level 3.85 eV above the gap's lower edge."]}, "run_times": {"this_calculation": ["The learned potential PET-MAD, first guess at the structure, which DFT may not use (24 atoms): 14 s on 4 vCPUs (AMD EPYC).", "LDA single point, 2 runs (24 atoms): 23 s (72 k-points, light settings) and 85 s (36 k-points, spin-polarised) on 4 vCPUs (Intel Xeon).", "LDA single point, 19 runs (spin-polarised): from 12 s (24 atoms, 72 k-points, light settings) to 4.7 min (48 atoms, 168 k-points) on 16 vCPUs, summing to 18 min.", "LDA relaxation (24 atoms, 144 k-points, spin-polarised, 6 steps): 4.6 min on 16 vCPUs (Intel Xeon).", "LDA single point with band energies, 2 runs (24 atoms, 336 k-points, spin-polarised): 50 s (bands at 14 k-points) and 2.4 min (bands at 241 k-points) on 16 vCPUs (AMD EPYC).", "Together these used 7.0 vCPU-hours."]}}